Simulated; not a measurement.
{"formula": "LaCe3O4Se3", "space_group": "Amm2", "property": "band gap", "method": {"name": "HSE06, without phonons or spin–orbit coupling", "program": "dft", "known_error": "We have no test on such magnets, and in our tests on 44 magnetic insulators of 3d metals HSE06 missed the measured gap by 0.7 eV on average."}, "notes": ["The least direct gap is taken within one spin.", "HSE06's band edges were sought on its k-mesh, at points where the ground state's bands lie at or near their edges, and where its own levels pointed to a narrower gap. So a place that symmetry doesn't fix is usually taken from those bands, and is only rough.", "Coordinates of k are in the reciprocal axes of the conventional cell.", "The remaining notes are on the crystal's structure and ground state.", "r²SCAN leaves the 4f electron of trivalent Ce at the Fermi level, which can make an insulator a metal. A partly filled 4f shell has several states in r²SCAN, and a calculation can end in one that is up to 0.1 eV per atom above the lowest.", "Without a U, r²SCAN can turn an insulating oxide or halide with moments into a metal.", "r²SCAN can give a metal moments that are too large, or that the real one lacks, and can choose the wrong order."], "caution": "The crystal's structure or ground state is in some doubt; see the notes after the results.", "values": {"band_gap_eV": 1.89, "gap_type": "between opposite spins", "valence_top_at": "near k = (0.43, 0.43, 0.97)", "conduction_bottom_at": "zone-boundary point k = (0.5, 0, 0)", "least_direct_gap_eV": 1.98, "least_direct_gap_at": "zone-boundary point k = (0.5, 0, 0)"}, "structure": {"cell": {"a": 8.505, "b": 4.062, "c": 13.095}, "sites": [["La", "2a", 0, 0, 0], ["Ce", "2b", 0.5, 0, 0.0197], ["Ce", "4c", 0.2382, 0, 0.6862], ["O", "2a", 0, 0, 0.5893], ["O", "2b", 0.5, 0, 0.6179], ["O", "4c", 0.2465, 0, 0.0909], ["Se", "2a", 0, 0, 0.3106], ["Se", "4c", 0.3524, 0, 0.3591]], "relaxed_in": "r²SCAN", "starting_structure": "a calculated one from the Open Quantum Materials Database"}, "ground_state": {"method": "r²SCAN", "program": "dft", "energy_above_hull_meV_per_atom": 44, "band_gap_eV": 0.0, "magnetic_order": "ferrimagnetic", "kind_of_order_is_decided_in_this_method": false}, "notes_on_the_results": {"notes": ["The valence top is in the majority spin, and the conduction bottom in the other.", "The structure was relaxed as a metal's, since r²SCAN leaves it no gap.", "The remaining notes are on the crystal's structure and ground state.", "The magnetic order is undecided, since the lowest states are too close to rank with confidence.", "In its magnetic order, a distortion shifts atoms by up to 0.02 Å, which is averaged out in the structure that is given."]}, "run_times": {"this_property": ["HSE06 single point with band energies, with its SCF unconverged, 2 runs (11 atoms, 80 k-points, bands at 2 k-points, spin-polarised): 3.8 to 6.0 min each on 16 vCPUs (Intel Xeon).", "PBEsol+U single point, 2 runs (11 atoms, 12 k-points, spin-polarised): 10 to 93 s each on 4 vCPUs (AMD EPYC).", "PBEsol+U search for the lowest filling of the orbitals (11 atoms, 12 k-points, spin-polarised, light settings): 23 s on 4 vCPUs (AMD EPYC).", "HSE06 single point with band energies (11 atoms, 80 k-points, bands at 2 k-points, spin-polarised): 19 min on 16 vCPUs (Intel Xeon).", "Together these used 7.8 vCPU-hours."]}}